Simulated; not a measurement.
{"formula": "Ni8Rh2Ge", "space_group": "C2/m", "property": "band gap", "method": {"name": "HSE06, without phonons or spin–orbit coupling", "program": "dft", "known_error": "In our tests HSE06 closed several narrow gaps, of up to 0.3 eV, and an optical one of 0.75 eV. A zero can also be false where the real crystal has a lower symmetry."}, "notes": ["The remaining notes are on the crystal's structure and ground state.", "r²SCAN can give a metal moments that are too large, or that the real one lacks, and can choose the wrong order."], "caution": "The crystal's structure or ground state is in some doubt; see the notes after the results.", "structure": {"cell": {"a": 12.871, "b": 3.573, "c": 5.676, "beta": 105.8}, "sites": [["Ni", "4i", 0.0878, 0, 0.4496], ["Ni", "4i", 0.1799, 0, 0.9131], ["Ni", "4i", 0.3667, 0, 0.8225], ["Ni", "4i", 0.4554, 0, 0.2756], ["Rh", "4i", 0.276, 0, 0.3584], ["Ge", "2a", 0, 0, 0]], "relaxed_in": "r²SCAN", "starting_structure": "a calculated one from the Alexandria database"}, "values": {"band_gap_eV": 0.0}, "ground_state": {"method": "r²SCAN", "program": "dft", "energy_above_hull_meV_per_atom": 74, "band_gap_eV": 0.0, "magnetic_order": "ferromagnetic"}, "notes_on_the_results": {"notes": ["Neither spin has a gap at the Fermi level in HSE06.", "The remaining notes are on the crystal's structure and ground state.", "The ground state leaves out spin–orbit coupling, which is strong on Rh, and can change or remove the moments, and with them the order and any gap."]}, "run_times": {"this_property": ["HSE06 single point with band energies (11 atoms, 135 k-points, bands at 17 k-points, spin-polarised): 94 s on 16 vCPUs (AMD EPYC).", "HSE06 single point (11 atoms, 135 k-points, spin-polarised): 2.9 min on 16 vCPUs (Intel Xeon).", "Together these used 71 vCPU-minutes."]}}